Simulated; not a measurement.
{"formula": "BaSn2BrF5", "space_group": "P4/nmm", "property": "spin–orbit splittings at the band edges", "method": {"name": "r²SCAN with spin–orbit coupling", "program": "dft", "known_error": "In our tests on 11 semiconductors with no atom heavier than tellurium, r²SCAN's split-off energies were typically 5% under the measured ones (in Carrier and Wei, arXiv:cond-mat/0403409), while its gaps are usually too narrow, and its spin splittings have had only one test against measurement (Sakano et al., arXiv:1205.3005)."}, "notes": ["The bands, and so the gap, were made self-consistent with spin–orbit coupling, with no atom moved.", "The crystal has an inversion, which with time reversal keeps every level twofold, so no band's spins are split.", "The remaining notes are on the crystal's structure and ground state.", "The gap of a halide in r²SCAN is typically 25 to 35% too narrow, by our tests."], "structure": {"origin_choice": 2, "cell": {"a": 5.865, "c": 9.553}, "sites": [["Ba", "2a", 0.75, 0.25, 0], ["Sn", "2c", 0.25, 0.25, 0.2747], ["Sn", "2c", 0.25, 0.25, 0.6751], ["Br", "2b", 0.75, 0.25, 0.5], ["F", "2c", 0.25, 0.25, 0.0464], ["F", "8j", 0.0169, 0.0169, 0.8098]], "relaxed_in": "r²SCAN", "starting_structure": "a calculated one from the Open Quantum Materials Database"}, "values": {"r²SCAN_gap_without_the_coupling_eV": 2.96, "r²SCAN_gap_with_the_coupling_eV": 2.92, "valence_top_at": "A", "conduction_bottom_at": "Γ", "valence_spin_splitting_meV": 0, "valence_spin_splitting_coefficient_α_eV_Å": 0, "conduction_spin_splitting_meV": 0, "conduction_spin_splitting_coefficient_α_eV_Å": 0}, "ground_state": {"method": "r²SCAN", "program": "dft", "energy_above_hull_meV_per_atom": 0, "magnetic_order": "none"}, "notes_on_the_results": {"notes": ["Without the coupling, neither edge is a threefold level that lies clear of the other bands, so no split-off energy is given."]}, "run_times": {"this_property": ["r²SCAN+SOC single point with band energies (18 atoms, 36 k-points, with a search for the band edges over many further k-points): 9 s on 16 vCPUs (AMD EPYC)."]}}